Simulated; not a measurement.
{"formula": "CaLa2YAs4", "space_group": "P2/m", "property": "relaxed structure and formation energy", "method": {"name": "r²SCAN+rVV10", "program": "dft"}, "notes": ["A learned potential took the relaxation's first steps, and DFT finished it. No distortion of lower symmetry was looked for, except any that an order of spins or orbitals brings, so the crystal may be unstable against one.", "The hull is built from a list of measured and predicted phases of these elements, in the same method. Most of those were relaxed by a learned potential and then loosely by DFT, which in a few left the potential's cell as it was.", "In our tests the cohesive energies of 22 transition metals missed by 0.4 eV per atom on average, and a compound carries its elements' errors in proportion.", "The states at the Fermi level are averaged over about 0.1 eV.", "A label such as La1 counts that element's sites, in the structure's order.", "Our list of phases has no other structure of this formula, so none was compared."], "structure": {"cell": {"a": 7.309, "b": 4.286, "c": 7.449, "beta": 109.79}, "sites": [["Ca", "1a", 0, 0, 0], ["La", "1e", 0.5, 0.5, 0], ["La", "1g", 0.5, 0, 0.5], ["Y", "1f", 0, 0.5, 0.5], ["As", "2m", 0.2391, 0, 0.7418], ["As", "2n", 0.2426, 0.5, 0.2532]], "relaxed_in": "r²SCAN+rVV10", "before_relaxation": {"source": "a calculated one from the Alexandria database", "space_group": "P2/m", "cell": {"a": 7.338, "b": 4.305, "c": 7.487, "beta": 109.75}, "sites": [["Ca", "1a", 0, 0, 0], ["La", "1e", 0.5, 0.5, 0], ["La", "1g", 0.5, 0, 0.5], ["Y", "1f", 0, 0.5, 0.5], ["As", "2m", 0.2401, 0, 0.7418], ["As", "2n", 0.2438, 0.5, 0.2537]]}}, "values": {"formation_energy_eV_per_atom": -1.611, "energy_above_hull_meV_per_atom": 87, "cohesive_energy_eV_per_atom": 5.02, "band_gap_eV": 0.0, "states_at_fermi_level_per_eV_per_atom": 0.61, "unenhanced_sommerfeld_coefficient_mJ_per_K2_per_mol_of_atoms": 1.43, "density_g_per_cm3": 5.34, "volume_Å3_per_atom": 27.44, "magnetic_order": "none", "dimensions_of_bonding": 3, "is_polar": false, "nearest_neighbours_Å": {"Y–As": 2.95, "Ca–As": 3.0, "La–As": 3.03}, "neighbours": {"Ca": "6 As (4 at 3.00 and 2 at 3.01 Å) [CaAs₆ octahedron, angles 87 to 93°]", "La1": "6 As (4 at 3.07 and 2 at 3.08 Å) [LaAs₆ octahedron]", "La2": "6 As at 3.03 Å [LaAs₆ octahedron]", "Y": "6 As (2 at 2.95 and 4 at 2.96 Å) [YAs₆ octahedron]", "As1": "2 Y at 2.96 Å, 1 Ca at 3.01 Å and 3 La (1 at 3.03 and 2 at 3.07 Å)", "As2": "1 Y at 2.95 Å, 2 Ca at 3.00 Å and 3 La (2 at 3.03 and 1 at 3.08 Å)"}, "lowest_mixture_of_other_formulas": [{"formula": "LaAs", "space_group": "Fm-3m", "share_of_atoms": 0.5, "formation_energy_eV_per_atom": -1.834, "structure_is_from": "the Materials Project"}, {"formula": "CaAs", "space_group": "P-62m", "share_of_atoms": 0.25, "formation_energy_eV_per_atom": -1.292, "structure_is_from": "the Materials Project"}, {"formula": "YAs", "space_group": "Fm-3m", "share_of_atoms": 0.25, "formation_energy_eV_per_atom": -1.831, "structure_is_from": "the Materials Project"}], "energy_above_that_mixture_meV_per_atom": 87}, "notes_on_the_results": {"notes": ["Through its 6 As, Ca shares edges with 2 Ca, 6 La and 4 Y, and corners with 6 La. Through its 6 As, La1 shares edges with 4 Ca, 6 La and 2 Y, and corners with 6 Y. Through its 6 As, La2 shares edges with 2 Ca, 6 La and 4 Y, and corners with 6 Ca. Through its 6 As, Y shares edges with 4 Ca, 6 La and 2 Y, and corners with 6 La.", "The formation energy is relative to fcc Ca, double hcp La, hcp Y (ferromagnetic in r²SCAN+rVV10, unlike the real metal; the moments lower that metal by about 40 meV per Y atom) and grey As.", "No lower state came from starting with parallel or opposed spins."], "on_the_method": {"known_error": "On compounds with a large volume per atom in our tests, it missed measured formation enthalpies by 0.06 eV per atom and volumes by 1.7% on average. Its competing phases and elements may have used any of our builds. Put on one zero, their energies agreed within 0.13 meV per atom in nine of ten, but about one magnetic run in fifty ended in another state."}}, "run_times": {"relaxation_and_ground_state": ["The learned potential PET-MAD, first guess at the structure, which DFT may not use (8 atoms): 9 s on 4 vCPUs (Intel Xeon).", "r²SCAN+rVV10 single point, 3 runs (8 atoms): from 10 s (48 k-points, spin-polarised) to 13 s (160 k-points, light settings) on 4 vCPUs (AMD EPYC), summing to 35 s.", "r²SCAN+rVV10 single point, 9 runs: from 8 s (8 atoms, 144 k-points, spin-polarised, light settings) to 24 s (16 atoms, 72 k-points, spin-polarised, light settings) on 16 vCPUs, summing to 2.0 min.", "r²SCAN+rVV10 relaxation (8 atoms, 168 k-points, 4 steps): 10 s on 16 vCPUs (AMD EPYC).", "r²SCAN+rVV10 single point with band energies (8 atoms, 224 k-points, bands at 299 k-points): 15 s on 16 vCPUs (AMD EPYC).", "Together these used 42 vCPU-minutes."]}}